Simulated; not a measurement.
{"formula": "Co2ZnGa", "space_group": "P4/mmm", "property": "orbital make-up of the electronic states", "method": {"name": "r²SCAN, with Löwdin's projections of the states", "program": "our DFT code", "known_error": "In our tests on 61 crystals, our DFT code and VASP agreed within 0.05 eV on a centre and 1 point on a share nine times in ten, but another choice of orbitals often changes a share by 10 to 60% of itself, and typically moves a centre by 0.1 eV, or by 0.3 for an early metal's d and 0.7 for a metal's p."}, "notes": ["Our DFT code projects the states on free atoms' orbitals, made orthogonal by Löwdin's method, and our own script averages over energy, so counts and shares are approximate.", "A shell's centre is the mean energy of the middle 80% of its filled states, over all its element's atoms, and its marks are the means around their 10% and 90% points. Its count includes its share of the bonds, so a formally empty shell has one too.", "In our tests against measurement (in arXiv:1505.05245 and arXiv:2007.11150), r²SCAN put the d states of Zn and Cd 1.6 to 3.2 eV too high.", "Energies are from the Fermi level, and states are counted down to −12 eV, or −17 for Zn 3d, Ga 4s and Ga 4p. A shell may have gaps between its marks, so its centre is a mean and needn't be a level. Weight in a distant band can pull a mark far out, and the centre too.", "Densities of states are of both spins, and are converged to about 5%, except beside narrow peaks and in dips. Those at the Fermi level are averaged over about 0.1 eV, so beside a steep edge they take in its tail.", "The rest of the states lies in shells that aren't named, such as most elements' outer s, or in no orbital, as between the atoms. Most metals' empty p shells aren't projected on, so their neighbours' counts and shares take in part of that weight.", "The remaining notes are on the crystal's structure and ground state.", "r²SCAN puts the magnetic metals Cr, Fe and Co too low in energy beside many of their compounds, so one that has been made can seem unstable, most of all where that element is among its competing phases.", "r²SCAN can give a metal moments that are too large, or that the real one lacks, and can choose the wrong order."], "values": {"filled_shells": {"Co 3d": {"electrons_per_atom": 8.0, "centre_eV": -1.68, "lower_mark_eV": -3.6, "upper_mark_eV": -0.4}, "Zn 3d": {"electrons_per_atom": 9.9, "centre_eV": -7.27, "lower_mark_eV": -7.6, "upper_mark_eV": -6.5}, "Ga 4s": {"electrons_per_atom": 1.3, "centre_eV": -7.41, "lower_mark_eV": -10.1, "upper_mark_eV": -3.5}, "Ga 4p": {"electrons_per_atom": 2.7, "centre_eV": -4.13, "lower_mark_eV": -8.1, "upper_mark_eV": -1.3}}, "states_at_the_fermi_level_per_eV_per_atom": 0.53, "mean_states_per_eV_per_atom_in_ranges_from_the_fermi_level": {"−1.5 to 0 eV": 1.41, "−0.3 to 0 eV": 0.83, "0 to 0.3 eV": 0.41, "0 to 1.5 eV": 0.45}, "shares_at_the_fermi_level_percent": {"Co 3d": 84, "Ga 4p": 6, "Zn 3d": 1, "Ga 4s": 1, "the rest": 8}, "states_at_the_fermi_level_per_eV_per_atom_of_its_element": {"Co 3d": 0.89, "Zn 3d": 0.029, "Ga 4s": 0.015, "Ga 4p": 0.14}}, "structure": {"cell": {"a": 3.966, "c": 2.992}, "sites": [["Co", "2e", 0, 0.5, 0.5], ["Zn", "1a", 0, 0, 0], ["Ga", "1c", 0.5, 0.5, 0]], "relaxed_in": "r²SCAN", "starting_structure": "a calculated one from the Open Quantum Materials Database"}, "ground_state": {"method": "r²SCAN", "program": "our DFT code", "energy_above_hull_meV_per_atom": 57, "magnetic_order": "antiferromagnetic"}, "notes_on_the_results": {"notes": ["Within 1.5 eV of the Fermi level the density of states, per eV and atom and averaged over about 0.1 eV, is highest (2.24) at −0.85 eV. It stays above half of that from −1.18 to −0.23 eV. Within 1.5 eV of the Fermi level it is lowest (0.23) at +0.65 eV.", "The remaining notes are on the crystal's structure and ground state.", "Another structure of this formula, one from the Materials Project in space group I4/mmm, lies 8 meV per atom below the crystal."]}, "run_times": {"this_property": ["Our DFT code, r²SCAN single point with density of states (4 atoms, 972 k-points, 6,358-point k-mesh for the density of states, spin-polarised): 35 s on 16 vCPUs (Intel Xeon)."]}}